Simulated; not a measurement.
{"formula": "K2O", "space_group": "Fm-3m", "property": "relaxed structure and ground state", "method": {"name": "PBE0", "program": "dft", "in_general": "The crystal is relaxed with density functional theory in a plane-wave PAW code, using PBE0, a hybrid functional with a quarter of exact exchange, with spin. DFT starts from a learned potential's guess (PET-MAD or PET-OMat) where that lies near the starting structure, and from the starting structure too where the guess goes far. A few collinear magnetic orders are tried wherever a moment survives, and the relaxation keeps the starting symmetry unless such an order lowers it. All this is at 0 K, for perfectly ordered crystals, without zero-point energy, spin–orbit coupling, a Hubbard U or long-range dispersion forces. Here r²SCAN relaxes each crystal first and searches its magnetic orders. PBE0 then relaxes it again on a coarser k-mesh, and its energy is corrected to the usual mesh by the change that r²SCAN shows between the two. In HSE06, where we tested it, that leaves an error of about 2 meV per atom in an insulator, and up to 20 in a metal. Where both functionals give a crystal no moments and a gap of over 0.15 eV, and r²SCAN shows that the coarser mesh displaces its structure, that is corrected in the same way."}, "structure": {"cell": {"a": 6.389}, "sites": [["K", "8c", 0.25, 0.25, 0.25], ["O", "4a", 0, 0, 0]], "relaxed_in": "PBE0", "starting_structure": "a measured one from the Crystallography Open Database", "before_relaxation": {"space_group": "Fm-3m", "cell": {"a": 6.436}, "sites": [["K", "8c", 0.25, 0.25, 0.25], ["O", "4a", 0, 0, 0]]}}, "values": {"volume_Å3_per_atom": 21.73, "density_g_per_cm3": 2.4, "formation_energy_eV_per_atom": -0.991, "band_gap_eV": 3.83, "least_direct_gap_eV": 4.32, "magnetic_order": "none"}, "measured": ["Measured at an unlisted temperature: a = 6.436 Å (Zintl et al., Zeitschrift für Elektrochemie und angewandte physikalische Chemie 40, 588, 1934; COD 1010878). Cells that old were often given in kX units, and so may be 0.2% too short. The relaxed volume is 2.2% smaller."], "notes_on_the_results": {"notes": ["Relaxed K₂O: space group Fm-3m, 3 atoms in the primitive cell, 21.73 Å³ per atom, 2.40 g/cm³", "Neighbours: K has 4 O at 2.77 Å [KO₄ tetrahedron]. O has 8 K at 2.77 Å [OK₈ cube]. The shortest K–K distance is 3.19 Å.", "Formation energy: −0.991 eV per atom, from bcc K (space group Im-3m) and O₂ molecules.", "Magnetism: no moments.", "r²SCAN had relaxed the crystal to 21.47 Å³ per atom.", "Band gap (PBE0): 3.83 eV, indirect, from X to Γ. The least direct gap is 4.32 eV, at Γ. On this structure r²SCAN's gap is 2.21 eV, and its least direct gap is 2.71 eV."]}, "run_times": {"this_calculation": ["r²SCAN single point, 4 runs (3 atoms): from 4 s (5×5×5 k-mesh, spin-polarised) to 5 s (9×9×9 k-mesh) on 4 vCPUs (AMD EPYC), summing to 17 s.", "r²SCAN relaxation (3 atoms, 5×5×5 k-mesh, 2 steps): 5 s on 4 vCPUs (AMD EPYC).", "PBE0 relaxation (3 atoms, 5×5×5 k-mesh, 4 steps): 6 s on 16 vCPUs (AMD EPYC).", "r²SCAN single point with band energies, 3 runs (3 atoms, 5×5×5 k-mesh): from 4 s (bands at 12 k-points) to 6 s (bands at 47 k-points) on 4 vCPUs (AMD EPYC), summing to 14 s.", "PBE0 single point with band energies (3 atoms, 5×5×5 k-mesh, bands at 1 k-point): 5 s on 16 vCPUs (Intel Xeon).", "Together these used 5.3 vCPU-minutes."]}}